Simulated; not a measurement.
{"material": "Pd₃In with Ni on 7 of 18 Pd sites and Sb on 2 of 6 In sites", "family": "alloyed compounds of solder joints and wire bonds", "design": {"compound": "Pd3In", "pad_additive": "Ni", "pad_percent": 40, "solder_additive": "Sb", "solder_percent": 30}, "formula": "Pd11Ni7In4Sb2", "started_from": "a structure of the plain compound from a list of calculated crystals, which a learned potential may have relaxed", "space_group_of_that_start": "I4/mmm", "method": "r²SCAN, at 0 K, with the cell and atoms relaxed and without spin–orbit coupling", "check_against_measurements": {"summary": "For plain compounds the change of volume passed its check against diffraction, where differences between two missed by 1.6 percentage points (root mean square, 106 crystals), or 2.1 for those of Fe and Co (19). So did an additive's effect on it in alloys without Fe or Co, missing by 0.8 in 10 series. The heat was compared with calorimetry on 52 crystals, and on 11 additions, whose effects it missed by 3.7 kJ for each mole of atoms, against a bar of 2.5, and the energy above rivals is unchecked.", "properties": {"change of volume": {"bar": "missed, with an error in an additive's effect of 1.01 percentage points in alloys with Fe or Co, the only ones that missed, against a bar of 1 and 1.7 for predicting no change", "least_change_taken_as_resolved": "2.2 percentage points"}, "heat of reaction": {"bar": "missed, with an error in a change of 11 kJ for each mole of atoms, against a bar of 8 and 27 for predicting no change", "least_change_taken_as_resolved": "11.1 kJ/mol of atoms"}}}, "warnings": "The compound is in the lowest of the ordered structures that were tried, which isn't always the one that is known, and it may form only when hot or under pressure. Most measured compounds of Cu, Ni, Fe and Co give out more heat than is calculated, so a positive heat needn't mean that one doesn't form. The rivals are the elements and a list of binary compounds, calculated in the same way, with no solid solutions or ternary compounds. Phonons aren't tested.", "volume_change_on_forming_from_the_solid_elements_percent": -12.54, "heat_of_formation_kJ_per_mole_of_atoms": -27.36, "energy_above_its_rivals_kJ_per_mole_of_atoms": 9.86, "rivals_lowest_mixture_by_shares_of_the_atoms": {"Ni": 0.255, "NiSb": 0.073, "Pd2In": 0.5, "Pd8Sb3": 0.172}, "largest_move_of_an_atom_on_relaxing_angstrom": 0.22, "largest_strain_of_the_cells_shape_percent": 1.6, "passes_the_test_of_stability": false, "test_of_stability": "On relaxing, no atom moves by over 0.6 Å and the cell's shape strains by at most 12%. The crystal also lies at most 5 kJ for each mole of atoms above its rivals, or, if the compound without additives already lies above its own rivals, at most 5 kJ more than that.", "volume_cubic_angstrom_per_atom": 14.798, "density_g_per_cm3": 10.68, "structure_before_relaxing": {"cell_angstrom": [[7.4627, -2.81, 0.0], [7.4627, 2.81, 0.0], [-7.4627, 0.0, 8.43]], "symbols": ["In", "In", "Pd", "Pd", "Pd", "Pd", "Ni", "Ni", "In", "Sb", "Pd", "Pd", "Pd", "Ni", "Ni", "Ni", "In", "Sb", "Pd", "Pd", "Ni", "Pd", "Ni", "Pd"], "fractional_positions": [[0.12451, 0.12451, 0.0], [0.87549, 0.87549, 0.0], [0.66667, 0.16667, 0.83333], [0.83333, 0.33333, 0.16667], [0.58333, 0.08333, 0.16667], [0.41667, 0.91667, 0.83333], [0.37361, 0.37361, 0.0], [0.62639, 0.62639, 0.0], [0.45785, 0.45785, 0.66667], [0.20882, 0.20882, 0.66667], [0.0, 0.5, 0.5], [0.16667, 0.66667, 0.83333], [0.91667, 0.41667, 0.83333], [0.75, 0.25, 0.5], [0.70695, 0.70695, 0.66667], [0.95972, 0.95972, 0.66667], [0.79118, 0.79118, 0.33333], [0.54215, 0.54215, 0.33333], [0.33333, 0.83333, 0.16667], [0.5, 0.0, 0.5], [0.25, 0.75, 0.5], [0.08333, 0.58333, 0.16667], [0.04028, 0.04028, 0.33333], [0.29305, 0.29305, 0.33333]]}, "structure_after_relaxing": {"cell_angstrom": [[7.3542, -2.8282, 0.0116], [7.3542, 2.8282, 0.0116], [-7.3412, 0.0, 8.5262]], "symbols": ["In", "In", "Pd", "Pd", "Pd", "Pd", "Ni", "Ni", "In", "Sb", "Pd", "Pd", "Pd", "Ni", "Ni", "Ni", "In", "Sb", "Pd", "Pd", "Ni", "Pd", "Ni", "Pd"], "fractional_positions": [[0.13106, 0.13106, 0.0154], [0.86734, 0.86734, -0.01971], [0.67245, 0.17495, 0.83007], [0.81771, 0.3292, 0.16971], [0.59597, 0.08996, 0.16365], [0.40669, 0.90948, 0.83183], [0.36421, 0.36421, -0.02247], [0.63151, 0.63151, 0.01218], [0.45748, 0.45748, 0.65199], [0.20764, 0.20764, 0.67258], [-0.00476, 0.50084, 0.50338], [0.17495, 0.67245, 0.83007], [0.90948, 0.40669, 0.83183], [0.7773, 0.23871, 0.50584], [0.69695, 0.69695, 0.66193], [0.95432, 0.95432, 0.64991], [0.79565, 0.79565, 0.33148], [0.54192, 0.54192, 0.35276], [0.3292, 0.81771, 0.16971], [0.50084, -0.00476, 0.50338], [0.23871, 0.7773, 0.50584], [0.08996, 0.59597, 0.16365], [0.04325, 0.04325, 0.3472], [0.30019, 0.30019, 0.33777]]}, "additives_sites": "One ordered arrangement, the lowest that the learned potential PET-MAD found on relaxing candidates. It also gave the starting volume.", "moments_from_a_parallel_start_bohr_magnetons": [-0.0, -0.0, 0.02, 0.02, 0.02, 0.02, 0.18, 0.47, -0.0, 0.01, 0.02, 0.02, 0.02, 0.05, 0.09, 0.46, -0.0, 0.0, 0.02, 0.02, 0.05, 0.02, 0.5, -0.0], "run_times": ["search of arrangements with the learned potential PET-MAD (24 atoms): 82 s on 16 vCPUs (AMD EPYC).", "r²SCAN relaxation of the cell (24 atoms): 3,585 s on 16 vCPUs (Intel Xeon).", "r²SCAN relaxation of the cell (24 atoms): 2,898 s on 60 vCPUs (Intel Xeon)."]}